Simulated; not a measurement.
{"formula": "SrSeO4", "space_group": "P2_1/c", "property": "relaxed structure and ground state", "method": {"name": "AM05", "program": "VASP 6.6.1", "in_general": "The crystal is relaxed with density functional theory in VASP, a plane-wave PAW code, using AM05, a GGA functional, with spin. DFT starts from a learned potential's guess (PET-MAD or PET-OMat) where that lies near the starting structure, and from the starting structure too where the guess goes far. A few collinear magnetic orders are tried wherever a moment survives, and the relaxation keeps the starting symmetry unless such an order lowers it. All this is at 0 K, for perfectly ordered crystals, without zero-point energy, spin–orbit coupling, a Hubbard U or long-range dispersion forces. VASP gives the energies, forces and stresses, and our own optimiser moves the atoms and the cell, with the stress corrected for the finite cutoff."}, "values": {"volume_Å3_per_atom": 14.82, "density_g_per_cm3": 4.31, "band_gap_eV": 3.8, "least_direct_gap_eV": 3.8, "magnetic_order": "none"}, "structure": {"cell": {"a": 6.892, "b": 7.403, "c": 8.676, "beta": 126.56}, "sites": [["Sr", "4e", 0.1857, 0.1555, 0.2822], ["Se", "4e", 0.3055, 0.6634, 0.193], ["O", "4e", 0.1136, 0.6633, 0.6125], ["O", "4e", 0.1853, 0.5042, 0.2462], ["O", "4e", 0.3323, 0.6059, 0.0215], ["O", "4e", 0.4145, 0.2141, 0.1245]], "relaxed_in": "AM05", "starting_structure": "a measured one from the Crystallography Open Database", "before_relaxation": {"space_group": "P2_1/c", "cell": {"a": 6.874, "b": 7.34, "c": 8.656, "beta": 127.08}, "sites": [["Sr", "4e", 0.1779, 0.1577, 0.2792], ["Se", "4e", 0.3078, 0.6651, 0.1936], ["O", "4e", 0.1158, 0.6625, 0.6154], ["O", "4e", 0.1932, 0.5052, 0.2484], ["O", "4e", 0.3257, 0.6094, 0.0192], ["O", "4e", 0.412, 0.2167, 0.1248]]}}, "measured": ["Measured at an unlisted temperature: a = 6.874 Å, b = 7.340 Å, c = 8.656 Å and β = 127.08° (Effenberger and Pertlik, Zeitschrift für Kristallographie, 1986; COD 9014342). The relaxed volume is 2.0% larger. In the measured cell, the relaxed fractional coordinates put every atom within 0.05 Å of its measured place."], "notes_on_the_results": {"notes": ["Relaxed SrSeO₄: space group P2_1/c, 24 atoms in the primitive cell, 14.82 Å³ per atom, 4.31 g/cm³", "Neighbours: Sr has 9 O at 2.56 to 3.02 Å [1 more O at 3.41 Å]. Se has 4 O (1 at 1.65, 2 at 1.66 and 1 at 1.67 Å) [SeO₄ tetrahedron, angles 103 to 114°]. O1 has 1 Se at 1.67 Å and 3 Sr (1 at 2.67, 1 at 2.75 and 1 at 3.02 Å). O2 has 1 Se at 1.66 Å and 2 Sr at 2.60 and 2.67 Å. O3 has 1 Se at 1.66 Å and 2 Sr at 2.56 and 2.71 Å. O4 has 1 Se at 1.65 Å and 2 Sr at 2.58 and 2.67 Å. The shortest Sr–Se distance is 3.38 Å.", "Elemental O couldn't be calculated in AM05, so there is no formation energy.", "Magnetism: no moments survive from a start with parallel spins.", "Band gap (AM05): 3.80 eV, direct, at Γ. The valence bands are as high at the zone-boundary point k = (0.5, 0, 0), to within 0.01 eV. Here k is in the reciprocal axes of the conventional cell."]}, "run_times": {"this_calculation": ["The learned potential PET-MAD, first guess at the structure, which DFT may not use (24 atoms): 9 s on 4 vCPUs (Intel Xeon).", "VASP, AM05 single point, 2 runs (24 atoms): 77 s (16 k-points, spin-polarised, light settings) and 2.3 min (60 k-points) on 32 vCPUs (AMD EPYC).", "The learned potential PET-OMat, finite-difference Hessian to precondition DFT's relaxation (24 atoms): 12 s on 4 vCPUs (AMD EPYC).", "VASP, AM05 relaxation (24 atoms, 16 k-points, 6 steps): 6.6 min on 32 vCPUs (AMD EPYC).", "VASP, AM05 single point with band energies (24 atoms, 30 k-points, bands at 110 k-points): 5.1 min on 32 vCPUs (Intel Xeon).", "Together these used 8.2 vCPU-hours."]}}